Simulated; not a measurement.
{"formula": "Ag6GaSn", "space_group": "P4/mmm", "property": "plasma frequency and Fermi velocity", "method": {"name": "r²SCAN", "program": "The DFT code and BoltzTraP2 26.3.1", "known_error": "In our tests on 28 metals, its plasma frequencies missed the measured ones by 13% in the median and were mostly too high, most of all in the magnets Fe and FeSn, at 1.7 and 2.6 times the measured."}, "notes": ["BoltzTraP2 interpolated the bands from 2312 irreducible k-points. The sums over the Fermi surface are at 300 K, without spin–orbit coupling. The plasma frequency is Drude's, unscreened. All electrons are taken to have one mean free path λ, which isn't calculated. Correlations that make electrons heavier are left out.", "The remaining notes are on the crystal's structure and ground state.", "r²SCAN puts grey tin, the reference for Sn, about 0.1 eV per atom too far below white tin, the metal (against the real difference in Mehl et al., arXiv:2010.07168). So a metal's formation energy can be about 0.1 eV too high for each Sn atom, as our fit to measured intermetallics also finds, with a wide scatter. That changes its energy above the hull only where elemental Sn is a competing phase."], "structure": {"cell": {"a": 4.146, "c": 8.332}, "sites": [["Ag", "1a", 0, 0, 0], ["Ag", "1b", 0, 0, 0.5], ["Ag", "4i", 0, 0.5, 0.2393], ["Ga", "1c", 0.5, 0.5, 0], ["Sn", "1d", 0.5, 0.5, 0.5]], "relaxed_in": "r²SCAN", "starting_structure": "a calculated one from the Alexandria database"}, "values": {"plasma_frequency_eV": 7.74, "rms_fermi_velocity_1e5_m_per_s": 11.4, "resistivity_times_mean_free_path_1e-16_ohm_m2": 9.67, "lowest_plasma_frequency_eV": 7.68, "highest_plasma_frequency_eV": 7.77, "resistivity_times_mean_free_path_along_best_axis_1e-16_ohm_m2": 9.6, "resistivity_times_mean_free_path_along_worst_axis_1e-16_ohm_m2": 9.82}, "ground_state": {"method": "r²SCAN", "program": "dft", "energy_above_hull_meV_per_atom": 47, "magnetic_order": "none"}, "notes_on_the_results": {"notes": ["The plasma frequency is 7.77 eV in the ab plane and 7.68 along c, with a root mean square of 7.74. On their own k-mesh, these sums have 0.31 states per eV and atom at the Fermi level.", "The resistivity times λ is 9.60 × 10⁻¹⁶ Ω m² in the ab plane and 9.82 along c, with a harmonic mean of 9.67."]}, "run_times": {"this_property": ["r²SCAN single point with band energies, 2 runs (8 atoms, 294 k-points): 17 s (bands at 65 k-points) and 25 s (bands at 147 k-points) on 4 vCPUs (AMD EPYC).", "r²SCAN single point with band energies, 9 runs (8 atoms, 294 k-points): from 10 s (bands at 354 k-points) to 23 s (bands at 771 k-points) on 16 vCPUs (AMD EPYC), summing to 2.5 min.", "BoltzTraP2, band interpolation and Boltzmann transport, 5 runs (8 atoms, 5 bands): from 12 s (354 irreducible k-points) to 66 s (2,312 irreducible k-points) on 4 vCPUs (AMD EPYC), summing to 2.2 min.", "Together these used 51 vCPU-minutes."]}}